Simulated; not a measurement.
{"material": "amorphous Hf₀.₇Mg₀.₃O₁.₇ on 4H-SiC", "family": "amorphous insulators on GaN and silicon carbide", "design": {"channel": "4H-SiC", "host": "Hf", "guest": "Mg", "share": 0.3, "nitrogen": 0}, "what": "one cell of amorphous Hf₀.₇Mg₀.₃O₁.₇", "formula": "Hf28Mg12O68", "method": "Quenched from the melt with the learned potential PET-MAD, which also gave the vibrations, and relaxed with its cell in r²SCAN (our DFT code). The gap with vibrations is from one snapshot, so its difference from the gap at rest is noisy. A gap is at Γ. It passes over one filled level for every 20 anions, and up to as many empty ones that are spread over fewer than ten atoms. The optical permittivity is from r²SCAN in VASP.", "check_against_measurements": {"summary": "Barriers for holes were compared with 18 photoemission values from three groups, mostly of simple oxides on GaN. A change of insulator within one group's values was 0.63 eV off, against 1.03 eV for predicting no change, but among the metal oxides alone it was hardly better than predicting no change. Barriers for electrons failed the same check (1.6 eV off, no better than no change), and oxynitrides, the interface's own dipole and the other properties are unchecked.", "properties": {"barrier for holes": {"bar": "missed, with an error in a change of 0.63 eV, where 0.5 was allowed and predicting no change gives 1.03", "least_change_taken_as_resolved": "0.65 eV"}}, "failed": {"barrier for electrons": "an error in a change of 1.63 eV, against a bar of 0.50 and 1.60 for predicting no change"}}, "known_limit": "Against 12 measured cases on GaN and SiC, ten of this method's conduction edges were within about 0.8 eV, as often high as low. MgO's was about 3 eV too low, and that of an oxide of Al and Ti 1.5 eV too high. So a change in the barrier for electrons between insulators was no better than predicting none.", "caveats": ["By our own rule, a cell is partly crystallised if its cations' strongest Bragg peak is over half a perfect crystal's. Glassy ones have 0.15 to 0.4 of it, and some lie between.", "The hybrid's gaps of these glasses can miss those of real films by about 2 eV either way. Silica's is 9.9 eV against a measured 8.9 (Afanas'ev and Stesmans, 2000), and MgO's barriers on GaN are 2.3 eV for holes and 0.1 for electrons, against a measured 1.2 and 2.8 (Supardan and colleagues, 2019)."], "quench_ps": 13.8, "partly_crystallised": false, "density_g_cm3": 8.399, "optical_permittivity_zz": 4.104, "gap_ev": {"r2scan": 4.663, "hse06": 5.782, "dielectric_dependent_pbe0": 6.477, "dielectric_dependent_pbe0_with_vibrations": 6.278}, "cations": {"Hf": {"anions_around": 6.607, "median_bond_angstrom": 2.12}, "Mg": {"anions_around": 5.417, "median_bond_angstrom": 2.076}}, "largest_force_left_ev_angstrom": 0.021, "structure_from_learned_potential": {"lattice_angstrom": [[10.798, 0.0, 0.0], [0.0, 10.798, 0.0], [0.0, 0.0, 10.798]], "sites_fractional": [["O", 0.7683, 0.3739, 0.3015], ["O", 0.0064, 0.4059, 0.1546], ["Hf", 0.7049, 0.9577, 0.1484], ["O", 0.6159, 0.815, 0.2617], ["O", 0.5908, 0.9635, 0.5008], ["O", 0.2849, 0.3032, 0.8413], ["O", 0.3344, 0.0772, 0.8948], ["O", 0.3023, 0.8847, 0.0442], ["O", 0.0046, 0.3235, 0.4182], ["Hf", 0.262, 0.3758, 0.5152], ["O", 0.3839, 0.7242, 0.2346], ["Hf", 0.0995, 0.2709, 0.2619], ["O", 0.4114, 0.8041, 0.5198], ["Mg", 0.3847, 0.6312, 0.5581], ["O", 0.0092, 0.7776, 0.6369], ["Mg", 0.5674, 0.4271, 0.6691], ["O", 0.7777, 0.0102, 0.3219], ["Mg", 0.7759, 0.194, 0.2993], ["Mg", 0.7251, 0.9354, 0.8572], ["O", 0.9426, 0.5967, 0.7893], ["O", 0.4732, 0.2717, 0.0806], ["O", 0.1243, 0.7309, 0.0159], ["Mg", 0.7742, 0.726, 0.3293], ["Hf", 0.3155, 0.5401, 0.2498], ["Hf", 0.412, 0.1784, 0.2279], ["Hf", 0.4945, 0.9008, 0.651], ["O", 0.9441, 0.9881, 0.4971], ["O", 0.0661, 0.8028, 0.3596], ["Mg", 0.8998, 0.1582, 0.0261], ["O", 0.2338, 0.7462, 0.7172], ["Hf", 0.5561, 0.6789, 0.1225], ["Hf", 0.0965, 0.5328, 0.0248], ["Mg", 0.9999, 0.1668, 0.5149], ["Hf", 0.5876, 0.4454, 0.3391], ["Hf", 0.0005, 0.9531, 0.707], ["O", 0.8587, 0.8336, 0.1867], ["O", 0.6584, 0.6176, 0.9849], ["O", 0.7111, 0.5656, 0.7502], ["O", 0.92, 0.6183, 0.0453], ["Hf", 0.1044, 0.6061, 0.6977], ["O", 0.6824, 0.591, 0.2387], ["O", 0.0817, 0.9297, 0.8797], ["Hf", 0.4715, 0.8995, 0.3526], ["Hf", 0.8263, 0.7075, 0.6744], ["O", 0.5775, 0.0929, 0.8856], ["O", 0.4701, 0.5822, 0.7041], ["O", 0.4376, 0.8372, 0.8239], ["Hf", 0.277, 0.7467, 0.8958], ["Hf", 0.2079, 0.8171, 0.2002], ["O", 0.6497, 0.8091, 0.7291], ["Hf", 0.634, 0.2504, 0.9849], ["O", 0.4201, 0.6435, 0.971], ["O", 0.0754, 0.9402, 0.1368], ["Hf", 0.8363, 0.4941, 0.1632], ["O", 0.4834, 0.5016, 0.1805], ["O", 0.2775, 0.9118, 0.3484], ["O", 0.0667, 0.1751, 0.9426], ["O", 0.951, 0.1569, 0.2113], ["Mg", 0.4617, 0.9645, 0.974], ["Hf", 0.0605, 0.6141, 0.3896], ["O", 0.2814, 0.2562, 0.3632], ["O", 0.853, 0.3738, 0.6795], ["O", 0.1761, 0.4583, 0.3529], ["O", 0.8356, 0.982, 0.0039], ["O", 0.1651, 0.9743, 0.6056], ["O", 0.9588, 0.5619, 0.5507], ["Hf", 0.432, 0.2002, 0.7777], ["Hf", 0.2546, 0.0787, 0.4814], ["O", 0.8081, 0.2165, 0.5008], ["O", 0.7796, 0.7656, 0.5053], ["O", 0.4102, 0.0666, 0.6411], ["O", 0.1888, 0.2172, 0.5876], ["O", 0.4239, 0.0776, 0.3984], ["Hf", 0.8509, 0.4143, 0.4853], ["O", 0.6653, 0.4659, 0.5067], ["Hf", 0.7891, 0.1909, 0.6918], ["Hf", 0.1869, 0.0505, 0.9995], ["O", 0.1526, 0.6371, 0.2161], ["Hf", 0.9679, 0.9738, 0.3092], ["O", 0.4161, 0.3228, 0.604], ["Hf", 0.8357, 0.454, 0.8506], ["O", 0.2357, 0.1604, 0.1507], ["O", 0.2522, 0.4486, 0.0969], ["O", 0.6107, 0.2226, 0.6688], ["O", 0.4112, 0.5042, 0.4197], ["Hf", 0.9518, 0.8215, 0.007], ["O", 0.5291, 0.3545, 0.8561], ["O", 0.7545, 0.4002, 0.0245], ["Mg", 0.1838, 0.8126, 0.5383], ["O", 0.2036, 0.6297, 0.5185], ["O", 0.7134, 0.1507, 0.1236], ["O", 0.8024, 0.0034, 0.6965], ["O", 0.5497, 0.2654, 0.3399], ["Mg", 0.7688, 0.9498, 0.5068], ["O", 0.1975, 0.5703, 0.868], ["O", 0.9917, 0.1533, 0.7017], ["Hf", 0.5632, 0.6717, 0.8347], ["O", 0.7998, 0.2395, 0.875], ["O", 0.1491, 0.4291, 0.6591], ["Hf", 0.1104, 0.2833, 0.7865], ["O", 0.8933, 0.5758, 0.329], ["O", 0.1051, 0.0992, 0.3705], ["O", 0.0163, 0.4061, 0.897], ["Mg", 0.5308, 0.1767, 0.511], ["O", 0.4984, 0.0138, 0.1845], ["O", 0.8698, 0.8174, 0.8338], ["Mg", 0.3827, 0.4108, 0.9713], ["O", 0.6088, 0.8545, 0.0156]]}, "structure_after_r2scan": {"lattice_angstrom": [[10.935, 0.005, 0.033], [0.005, 11.006, 0.085], [0.033, 0.085, 10.477]], "sites_fractional": [["O", 0.7616, 0.3737, 0.2955], ["O", 0.0004, 0.4129, 0.156], ["Hf", 0.7047, 0.9611, 0.147], ["O", 0.616, 0.8186, 0.265], ["O", 0.5927, 0.9733, 0.494], ["O", 0.2837, 0.2974, 0.8418], ["O", 0.3345, 0.0729, 0.8948], ["O", 0.2998, 0.8822, 0.0434], ["O", 0.003, 0.3236, 0.4142], ["Hf", 0.2682, 0.3734, 0.5144], ["O", 0.3833, 0.7266, 0.2396], ["Hf", 0.0991, 0.2747, 0.2553], ["O", 0.4316, 0.8011, 0.5216], ["Mg", 0.3716, 0.642, 0.5737], ["O", 0.0127, 0.7779, 0.6404], ["Mg", 0.5595, 0.4233, 0.6683], ["O", 0.7837, 0.0128, 0.3194], ["Mg", 0.7827, 0.1959, 0.2963], ["Mg", 0.7252, 0.9294, 0.8588], ["O", 0.9488, 0.5968, 0.7958], ["O", 0.4726, 0.2765, 0.08], ["O", 0.1232, 0.7332, 0.0079], ["Mg", 0.7743, 0.7263, 0.33], ["Hf", 0.316, 0.5421, 0.2542], ["Hf", 0.4079, 0.1786, 0.2253], ["Hf", 0.5035, 0.9026, 0.6513], ["O", 0.9461, 0.9869, 0.4992], ["O", 0.0587, 0.7996, 0.3542], ["Mg", 0.8999, 0.1564, 0.0193], ["O", 0.2434, 0.739, 0.7105], ["Hf", 0.5557, 0.6828, 0.1299], ["Hf", 0.0949, 0.5359, 0.0265], ["Mg", 0.9971, 0.1682, 0.5114], ["Hf", 0.5844, 0.4406, 0.3429], ["Hf", 0.995, 0.9546, 0.7059], ["O", 0.8574, 0.8349, 0.1872], ["O", 0.6624, 0.6233, 0.9942], ["O", 0.7193, 0.5668, 0.7542], ["O", 0.9232, 0.6245, 0.0522], ["Hf", 0.1076, 0.6064, 0.697], ["O", 0.679, 0.593, 0.2483], ["O", 0.0752, 0.9358, 0.8811], ["Hf", 0.4684, 0.9002, 0.3516], ["Hf", 0.8324, 0.706, 0.677], ["O", 0.5742, 0.0968, 0.8904], ["O", 0.4743, 0.5795, 0.7082], ["O", 0.4405, 0.8348, 0.8227], ["Hf", 0.2833, 0.7432, 0.8956], ["Hf", 0.2079, 0.8158, 0.2045], ["O", 0.6537, 0.8064, 0.7284], ["Hf", 0.6339, 0.2527, 0.9831], ["O", 0.4249, 0.6474, 0.976], ["O", 0.0785, 0.9396, 0.1388], ["Hf", 0.8272, 0.5014, 0.1582], ["O", 0.4826, 0.5059, 0.1854], ["O", 0.2717, 0.904, 0.3616], ["O", 0.0692, 0.175, 0.9421], ["O", 0.9538, 0.1597, 0.2062], ["Mg", 0.4612, 0.9636, 0.9781], ["Hf", 0.0576, 0.611, 0.3858], ["O", 0.2789, 0.2588, 0.3597], ["O", 0.8576, 0.3694, 0.6739], ["O", 0.175, 0.4604, 0.357], ["O", 0.836, 0.9843, 0.0025], ["O", 0.1628, 0.9724, 0.611], ["O", 0.9604, 0.5615, 0.5534], ["Hf", 0.4323, 0.1953, 0.778], ["Hf", 0.251, 0.0793, 0.4885], ["O", 0.8109, 0.2154, 0.4936], ["O", 0.786, 0.7707, 0.5061], ["O", 0.41, 0.0618, 0.6413], ["O", 0.1882, 0.2181, 0.5942], ["O", 0.4144, 0.0741, 0.3955], ["Hf", 0.8516, 0.4163, 0.4794], ["O", 0.6664, 0.4595, 0.5109], ["Hf", 0.7878, 0.1885, 0.688], ["Hf", 0.1857, 0.0481, 0.998], ["O", 0.1568, 0.638, 0.2128], ["Hf", 0.9692, 0.9761, 0.3066], ["O", 0.4177, 0.3136, 0.6046], ["Hf", 0.8434, 0.449, 0.844], ["O", 0.2356, 0.1581, 0.148], ["O", 0.2489, 0.4466, 0.1017], ["O", 0.6115, 0.2133, 0.6661], ["O", 0.4066, 0.5025, 0.4294], ["Hf", 0.9541, 0.8227, 0.0085], ["O", 0.5271, 0.3517, 0.8513], ["O", 0.753, 0.4033, 0.0178], ["Mg", 0.1659, 0.8189, 0.5258], ["O", 0.1984, 0.6417, 0.5083], ["O", 0.7114, 0.1514, 0.124], ["O", 0.7977, 0.0045, 0.696], ["O", 0.5415, 0.2657, 0.3412], ["Mg", 0.769, 0.9508, 0.5052], ["O", 0.2039, 0.5692, 0.8702], ["O", 0.9885, 0.1508, 0.7016], ["Hf", 0.5685, 0.6699, 0.8359], ["O", 0.7999, 0.2392, 0.8742], ["O", 0.158, 0.4347, 0.6568], ["Hf", 0.1126, 0.2816, 0.7837], ["O", 0.888, 0.5693, 0.3333], ["O", 0.1051, 0.1011, 0.3713], ["O", 0.0208, 0.4048, 0.8957], ["Mg", 0.5307, 0.1661, 0.5072], ["O", 0.4944, 0.0145, 0.1788], ["O", 0.8704, 0.8172, 0.8344], ["Mg", 0.3761, 0.4034, 0.9688], ["O", 0.6114, 0.8572, 0.0132]]}, "run_times": ["r²SCAN and HSE06 on the channel's crystal in our DFT code (8 atoms): 8 s on 16 vCPUs (Intel Xeon).", "melt, quench and vibrations of the glass with PET-MAD, 6 runs (108 atoms): 838 to 2,374 s each on 4 vCPUs (AMD EPYC, Intel Xeon).", "r²SCAN relaxation of the glass in our DFT code, 6 runs (108 atoms): 96 to 877 s each on 16 vCPUs (AMD EPYC).", "levels of the glass in our DFT code, once with HSE06 and twice with dielectric-dependent PBE0, 6 runs (108 atoms): 447 to 866 s each on 16 vCPUs (AMD EPYC).", "melt and quench of the insulator on the channel with PET-MAD, 10 runs (280 atoms): 1,397 to 1,761 s each on 16 vCPUs (AMD EPYC).", "r²SCAN relaxation of the stack in our DFT code, 10 runs (376 atoms): 265 to 769 s each on 16 vCPUs (AMD EPYC, Intel Xeon)."]}